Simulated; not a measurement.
{"formula": "OsB2", "space_group": "P6_3/mmc", "property": "phonon-limited electrical resistivity", "method": {"name": "Harmonic phonons and their coupling to the electrons by linear response in PBEsol, with spin–orbit coupling, and then the Boltzmann equation, whose result our own script scales to the converged plasma energy", "program": "dft", "known_error": "In our tests on 16 heavy metals it gave 0.6 to 1.3 times the measured resistivities, and typically 0.85 times."}, "notes": ["The mesh of phonons stands for a supercell 12 Å wide. The electrons' smearing of 0.4 eV, with which the phonons were calculated, can hide a weak charge-density wave. For the sums over the Fermi surface, the phonons and their coupling were interpolated onto a much denser mesh.", "The resistivity that is given without an axis is the inverse of the conductivity's mean over directions, the mean free path is a mean too, and the plasma energy a root mean square.", "In our tests on 19 superconductors, which were without spin–orbit coupling, λ in PBEsol missed the value inferred from experiment by a factor of 1.4 on average.", "It's in PBEsol since we don't run r²SCAN's linear response with spin–orbit coupling."], "caution": "Some of these results are doubtful; see the notes after them.", "values": {"resistivity_300K_microohm_cm": 48, "resistivity_by_axis_300K_microohm_cm": {"a": 64, "c": 32}, "resistivity_rise_300K_percent_per_K": 0.4, "resistivity_77K_microohm_cm": 6.8, "resistivity_of_8nm_wire_along_best_of_three_axes_300K_microohm_cm": 40, "current_weighted_mean_free_path_300K_nm": 3.9, "drude_lifetime_300K_fs": 8.4, "electronic_thermal_conductivity_by_wiedemann_franz_300K_W_per_m_K": 15, "plasma_energy_eV": 3.5, "plasma_energy_by_axis_eV": {"a": 3.0, "c": 4.3}, "root_mean_square_fermi_speed_1e6_m_per_s": 0.38, "states_of_both_spins_at_fermi_level_per_eV_per_atom": 0.28, "electron_phonon_coupling_lambda": 0.52, "transport_electron_phonon_coupling": 0.53, "phonon_energy_below_which_half_of_the_transport_coupling_lies_meV": 17, "phonon_energy_below_which_half_of_the_resistivity_at_77K_lies_meV": 16}, "measured": ["Measured on OsB2 (Pmmn): electron–phonon coupling constant 0.5 (by McMillan's formula, inverted McMillan formula).", "Measured on OsB2 (orthorhombic, Pmmn): resistivity 36 μΩ cm (ceramic, 300 K, four-probe ac resistivity)."], "structure": {"cell": {"a": 2.931, "c": 7.29}, "sites": [["Os", "2c", "1/3", "2/3", 0.25], ["B", "4f", "1/3", "2/3", 0.5531]], "relaxed_in": "r²SCAN", "starting_structure": "a calculated one from the Materials Cloud three-dimensional crystals database, as copied in the data set Massive Atomic Diversity"}, "ground_state": {"method": "r²SCAN", "program": "dft", "energy_above_hull_meV_per_atom": 13, "magnetic_order": "none"}, "notes_on_the_results": {"notes": ["The values aren't for the structure given, but for the one to which it relaxes again in PBEsol without spin–orbit coupling, where its volume is 1.0% smaller.", "The density of states is averaged over much less than 0.1 eV, and a mean over that range differs from it.", "In μΩ cm, the resistivity is 1207 times the transport coupling, λ_tr, over the square of the plasma energy in eV, times 0.88 for how fully 300 K excites the phonons, and times 1.04 for the rest: the current favours the states that scatter least, and the bands change within kT of the Fermi level. The rise with temperature and the value at 77 K are by Ziman's formula, which at 77 K lay 10 to 80% above the full Boltzmann equation in our tests.", "The wire is a square one along c, the best of three directions at right angles, whose walls scatter every electron diffusely. Wires in other directions may differ: in our two tests on cubic metals, they gave up to 7% more in NiAl, and about twice as much in ReO₃.", "The mean free path isn't scaled to the converged plasma energy, and its convergence with the mesh for the Fermi surface wasn't checked. With an eighth of the points on the mesh for the Fermi surface, the resistivity comes out within 1%, and the wire's differs by 1%. The density of states on the mesh for the Fermi surface is 4% below the converged one, so λ is probably about as much too low. The figure that is given for the states at the Fermi level is the converged one, and not the mesh's. The phonons' own mesh wasn't refined.", "The remaining notes are on the crystal's structure and ground state.", "The crystal lies 13 meV per atom above another structure of this formula, a measured one (COD 1510804) in space group Pmmn."]}, "run_times": {"this_property": ["PBEsol single point, 2 runs (6 atoms): 2 s (256 k-points) and 3 s (2,023 k-points) on 4 vCPUs (AMD EPYC).", "PBEsol relaxation (6 atoms, 845 k-points, 5 steps): 4 s on 4 vCPUs (AMD EPYC).", "PBEsol+SOC DFPT electron–phonon coupling with its ground state, Boltzmann resistivity and Eliashberg equations (6 atoms, 864 k-points, 32-point q-mesh, 10,976-point fine k- and q-mesh): 13 min on 60 vCPUs (Intel Xeon).", "Together these used 13 vCPU-hours."]}}